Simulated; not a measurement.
{"title": "Selective deposition: a molecule's loss from a full layer of hexyne [3-hexyne] on amorphous TiO₂ with 4.1 OH per nm², by H₂O [water]", "notation": "A star marks what is bound to the surface. Where an atom or a bond is called the face's, it may be the layer's.", "scope": "Only a few sorts of loss were searched, and “the by-product” is whatever leaves the layer. No other isomer of what leaves was searched.", "series": [{"series": "Selective deposition: a molecule's loss from a layer of hexyne [3-hexyne] on each surface, by H₂O [water]", "what_changes": "the surface"}, {"series": "Selective deposition: a molecule's loss from a layer of each inhibitor on amorphous TiO₂ with 4.1 OH per nm², by H₂O [water]", "what_changes": "the inhibitor"}, {"series": "Selective deposition: a molecule's loss from a layer of hexyne [3-hexyne] on amorphous TiO₂ with 4.1 OH per nm², by each co-reactant", "what_changes": "the co-reactant"}], "method": {"slab": "The slab is a free film of fixed area, which a learned potential quenched from the melt and r²SCAN+rVV10 relaxed. Its lower part is held, and its back is bare. r²SCAN+rVV10 chose the places of three split water molecules on top, and found none of the potential's annealed forms lower. It carries a layer of C₆H₁₁ from hexyne, held by C–O bonds, in place of some of the face's H (hexyne + H* → C₆H₁₁*), with 4 in the cell, or 2.7 per nm². Learned potentials proposed that packing, and it's full by our own criterion. For each sort of loss up to three molecules were tried, from the half that the potential finds better held (or the nearest pairs, for a disulfide), and the easiest is given. A weaker one may go sooner, and the last ones later. For this record DFT relaxed all but the 47 held atoms of the slab's 181 (Ti₃₆C₂₄H₄₆O₇₅), in a periodic cell of 13.00 by 13.00 Å at 120° (1.46 nm²) that is 30 Å high.", "dft": "Plane-wave PAW DFT, with a cutoff of 540 eV (around which the plane waves fade out), the Γ point alone, Gaussian smearing of 0.01 eV and a dipole correction. Each gas is one molecule in a box, at the same cutoff. Structures were converged on r²SCAN+rVV10's own forces, to 0.03 eV/Å unless a doubt says otherwise, by our optimiser, in which a learned potential only chooses the next point. Each energy is then a single point with a search for lower electronic states, magnetic ones included. The values in HSE06-D3(BJ), optB88-vdW, rev-vdW-DF2 and ωB97M-V are such single points on r²SCAN+rVV10's structures, and not those methods' own minima or saddles.", "search_for_poses": "The bound state is the lowest unreacted one that the searches for reactions met, so only places near the reacting sites were tried.", "search_for_reactions": "The sorts of reaction were chosen by rule, from the molecule's groups and the face's sites. Each was searched with the potential PET-MAD (PET-MAD-S 1.6, learned from r²SCAN without spin), with D3(BJ) added, from many docked starts at a few sites of each kind, by climbing from half-made bonds and by driving them. DFT followed the likeliest paths of the likeliest sorts, going by their tops and by how firmly their products are held. A product is its own path's, and a lower one may lie at another site. A saddle has a negative curvature in DFT, and was followed down on both sides. No barrier was searched for between the gas, the bound state and a path's own start. A lower path, or another reaction altogether, may exist.", "warnings": "The optimiser's points go through the program's interface for dynamics, which can warn of a trajectory's energy whenever the search jumps to an unrelated structure. A real change of electronic state at a given structure shows against its single point, and is then listed as a doubt.", "states": "All of these are r²SCAN+rVV10's, unless a key names another method. An atom's number is its place in the cell, and a bonded neighbour is any atom within about 1.3 times the sum of the covalent radii, which at a saddle can be a mere contact. Energies count from the surface before the step, with any arriving gas far away. An imaginary wavenumber is from DFT's curvature along a direction that the optimiser's model gave, so its size is a lower limit. A slab's gap and edges are those of the whole thin slab at its k-points, surface states and underside included, so they aren't the material's own. Where a molecule has no bound empty level, its LUMO is a state of its box. The dipole is the whole cell's, and is positive where its positive end is on top. Lists of vibrations hold the other atoms still, and so can give a smaller imaginary one. Positions are those of the molecule and the atoms that hold it, with the vacuum along +z."}, "known_errors": ["This method's transition states missed our check against measurements: r²SCAN+rVV10 put 18 of 19, mostly of small molecules on silicon and metals, lower against the gas than experiments do, and was off by 0.38 eV on average (76% of their mean size, or 3.7 decades in a rate at 250 °C), and rev-vdW-DF2 by 0.30 eV (59%). A second check judged r²SCAN+rVV10's mean errors by pass marks that we fixed beforehand. Its measurements are mostly of small molecules, and its desorptions mostly of weakly bound ones, near 200 K. The 55 free-energy barriers to desorption from metals were 22% off, mostly too high, which passes, but is no better than guessing one value for all (rev-vdW-DF2 was 30% off, mostly too low, and misses). Without Au and Ag r²SCAN+rVV10's error is 32%, which would miss. The 31 on bare oxides and graphite were 18% off, which passes (rev-vdW-DF2 was 29% off, and misses). The 20 prefactors of desorption were 1.5 decades off, mostly too high, which only just passes, but is no better than guessing one value for all. The 16 free-energy barriers to a first reaction on metals were 26% off, mostly too low, which misses (rev-vdW-DF2 was 26% off, mostly too low, and misses). The 14 free-energy barriers to a layer's decomposition on metals were 51% off, mostly too high, which misses, and is no better than guessing one value for all (rev-vdW-DF2 was 50% off, and misses). The worst was four times too high, in a perfect layer that left its fragments no free site, and 3 more layers gave no value. The 10 chances that a precursor reacts at a collision were 4.2 decades off, too high in 8, which misses, and is no better than guessing one value for all (rev-vdW-DF2 was 4.0 decades off, too high in 8, and misses). About half of those references are our estimates from the dose that saturates a face, whereas the calculation is for its best site. The 12 chances that H₂ or CH₄ reacts at a collision with a metal were 1.6 decades off, too high in 12, which passes (rev-vdW-DF2 was 1.0 decades off, too high in 10, and passes). The 43 full layers' densities were 27% off, which misses. On metals the outcome was right for 42 of 43 molecules that react on heating, and 18 of 27 that leave whole, which misses. Another 5 of its slowest cases hadn't ended. No rate was checked for a precursor of Mo, Ru or Hf, on a native oxide, or for any precursor on a layer.", "Outside the rates, energies are electronic ones, extrapolated to no smearing, with no zero-point, thermal or entropy terms and no spin–orbit coupling. They hold for this slab and coverage, and the slab's size wasn't varied for this case.", "The layer is one small, perfect patch, and its neighbours' rearranging adds noise to every energy. A molecule beside a gap, a step or an earlier loss may go much sooner. One that has made further bonds to the face or to its neighbours, which this layer leaves out, may go much later.", "These are calculated steps on ideal slabs, and no forecast of whether or where a film grows, even where the methods agree. A rule that we built on such steps called 22 of 50 published cases of selective deposition rightly (44%), where always saying “no selectivity” gets 25."], "doubts": ["The C₆H₁₂O that leaves is the enol. The ketone wasn't searched, and may leave sooner.", "Some of these results are doubtful; see the notes after them."], "binding": {"value": {"quantity": "adsorption energy, which is negative where it binds. With its sign turned it's the barrier to desorption, if none lies in the way of adsorption", "eV": {"r²SCAN+rVV10": -0.88, "HSE06-D3(BJ)": -0.78, "optB88-vdW": -0.79, "rev-vdW-DF2": -0.73, "ωB97M-V": -0.84}, "agreement": "The slab's 5 methods with dispersion agree on the sign, and span 0.15 eV, or 17% of r²SCAN+rVV10's value."}, "held_by": "1 bond between its O and the face's Ti", "shortest_distances_Å": {"its O to the face's Ti": 2.21}, "states": {"the surface alone": {"bonded_neighbours_Å": {"Ti100": "O11 1.79, O112 1.82, O89 1.88, O71 1.90, O50 2.15", "C134": "H131 1.09, C135 1.34, C133 1.50"}, "bader_charges_e": {"Ti100": 2.31, "C134": -0.04}, "gap_eV": {"r²SCAN+rVV10": 1.36, "HSE06-D3(BJ)": 2.24}, "band_edges_from_the_vacuum_eV": {"r²SCAN+rVV10": {"highest_filled": -5.01, "lowest_empty": -3.65}, "HSE06-D3(BJ)": {"highest_filled": -5.49, "lowest_empty": -3.25}}, "dipole_e_Å": 1.07}, "the free molecule": {"bonded_neighbours_Å": {"O182": "H183 0.96, H184 0.96", "H183": "O182 0.96"}, "bader_charges_e": {"O182": -1.13, "H183": 0.57}, "homo_lumo_gap_eV": {"r²SCAN+rVV10": 7.22, "HSE06-D3(BJ)": 7.97}}, "the bound molecule": {"bonded_neighbours_Å": {"Ti100": "O112 1.82, O11 1.84, O89 1.88, O71 1.94, O50 2.17, O182 2.21", "C134": "H131 1.09, C135 1.35, C133 1.50", "O182": "H184 0.96, H183 0.98, Ti100 2.21", "H183": "O182 0.98"}, "bader_charges_e": {"Ti100": 2.35, "C134": -0.09, "O182": -1.21, "H183": 0.61, "sum over the atoms from the gas": 0.01}, "gap_eV": {"r²SCAN+rVV10": 1.5, "HSE06-D3(BJ)": 2.39}, "dipole_e_Å": 1.27}}, "vibrations": {"method": "r²SCAN+rVV10, harmonic, with imaginary wavenumbers written as negative", "moving_atoms": "H2O", "zero_point_energy_less_the_reactants_eV": 0.1, "wavenumbers_per_cm": [3815, 3417, 1595, 645, 504, 345, 306, 189, 151]}, "positions_Å": "O11 -1.08 9.13 14.02; O50 0.46 6.91 13.77; O71 -1.67 6.81 15.54; O89 1.43 8.93 15.42; Ti100 -0.29 8.16 15.37; O112 -1.00 9.03 16.81; H131 2.77 7.76 18.74; C133 1.51 6.14 19.59; C134 2.67 6.68 18.79; C135 3.68 5.96 18.25; O182 0.72 6.54 16.48; H183 1.50 6.63 17.07; H184 0.09 5.96 16.91"}, "reactions": [{"sort": "the group's replacement by the co-reactant", "equation": "C₆H₁₁O* + H₂O → C₆H₁₂O + OH*", "reacting_bonds": {"where_the_path's_search_began": "at a Ti atom bonded to four O, for the first molecule that was tried", "bonds_to_form": ["H183–O109", "O182–Ti67"], "bonds_to_break": ["O182–H183"], "bonds_free_to_break_or_stay": ["O109–Ti67"]}, "outcome": "One saddle was found on the path.", "values": [{"quantity": "barrier, from the bound molecule to the highest saddle", "eV": {"r²SCAN+rVV10": 0.91, "HSE06-D3(BJ)": 0.98, "optB88-vdW": 0.93, "rev-vdW-DF2": 0.9, "ωB97M-V": 0.98}, "agreement": "The slab's 5 methods with dispersion span 0.08 eV, or 9% of r²SCAN+rVV10's value."}, {"quantity": "energy of the highest saddle, from the reactants apart", "eV": {"r²SCAN+rVV10": 0.02, "HSE06-D3(BJ)": 0.21, "optB88-vdW": 0.14, "rev-vdW-DF2": 0.17, "ωB97M-V": 0.14}, "agreement": "The slab's 5 methods with dispersion agree on the sign, and span 0.19 eV."}, {"quantity": "reaction energy with all the products on the surface, from the reactants apart", "eV": {"r²SCAN+rVV10": -0.22, "HSE06-D3(BJ)": -0.07, "optB88-vdW": -0.13, "rev-vdW-DF2": -0.07, "ωB97M-V": -0.22}, "agreement": "The slab's 5 methods with dispersion agree on the sign, and span 0.15 eV, or 68% of r²SCAN+rVV10's value."}, {"quantity": "reaction energy with the by-product in the gas, from the reactants apart", "eV": {"r²SCAN+rVV10": 0.43, "HSE06-D3(BJ)": 0.56, "optB88-vdW": 0.7, "rev-vdW-DF2": 0.45, "ωB97M-V": 0.49}, "agreement": "The slab's 5 methods with dispersion agree on the sign, and span 0.27 eV, or 63% of r²SCAN+rVV10's value."}, {"quantity": "desorption energy of the by-product, which includes the surface's relaxation afterwards, with no barrier searched for", "eV": {"r²SCAN+rVV10": 0.65, "HSE06-D3(BJ)": 0.63, "optB88-vdW": 0.83, "rev-vdW-DF2": 0.52, "ωB97M-V": 0.71}, "agreement": "The slab's 5 methods with dispersion agree on the sign, and span 0.31 eV, or 48% of r²SCAN+rVV10's value."}], "states": [{"state": "the path's start", "is": "a minimum", "energy_eV": -0.48, "lengths_Å": {"H183–O109": 2.58, "O182–Ti67": 2.2, "O182–H183": 0.97, "O109–Ti67": 1.83}}, {"state": "the saddle", "is": "a saddle", "energy_eV": 0.02, "lengths_Å": {"H183–O109": 1.16, "O182–Ti67": 2.03, "O182–H183": 1.25, "O109–Ti67": 2.1}, "angles_deg": {"O182–H183–O109": 139, "Ti67–O109–H183": 76, "H183–O182–Ti67": 77, "O109–Ti67–O182": 66}, "imaginary_wavenumber_per_cm": 768, "bonded_neighbours_Å": {"Ti67": "O38 1.78, O74 1.86, O24 1.86, O182 2.03, O109 2.10, H183 2.14", "O109": "H183 1.16, C135 1.36, Ti67 2.10", "O182": "H184 0.96, H183 1.25, Ti67 2.03", "H183": "O109 1.16, O182 1.25, Ti67 2.14"}, "bader_charges_e": {"Ti67": 2.32, "O109": -1.26, "O182": -1.21, "H183": 0.63}, "gap_eV": {"r²SCAN+rVV10": 1.41, "HSE06-D3(BJ)": 2.3}, "dipole_e_Å": 1.12}, {"state": "the path's end", "is": "a minimum", "energy_eV": -0.22, "lengths_Å": {"H183–O109": 0.98, "O182–Ti67": 1.85, "O182–H183": 2.51, "O109–Ti67": 2.27}, "bonded_neighbours_Å": {"Ti67": "O38 1.79, O24 1.85, O182 1.85, O74 1.92, O109 2.27", "O109": "H183 0.98, C135 1.40, Ti67 2.27", "O182": "H184 0.96, Ti67 1.85", "H183": "O109 0.98"}, "bader_charges_e": {"Ti67": 2.32, "O109": -1.21, "O182": -1.17, "H183": 0.63}, "gap_eV": {"r²SCAN+rVV10": 1.5, "HSE06-D3(BJ)": 2.4}, "dipole_e_Å": 1.24}, {"state": "the surface after the step", "is": "a minimum", "lengths_Å": {"O182–Ti67": 1.81}, "bonded_neighbours_Å": {"Ti67": "O38 1.79, O182 1.81, O74 1.84, O24 1.85", "O182": "H184 0.97, Ti67 1.81"}, "bader_charges_e": {"Ti67": 2.28, "O182": -1.15}, "gap_eV": {"r²SCAN+rVV10": 1.33, "HSE06-D3(BJ)": 2.22}, "band_edges_from_the_vacuum_eV": {"r²SCAN+rVV10": {"highest_filled": -5.1, "lowest_empty": -3.77}, "HSE06-D3(BJ)": {"highest_filled": -5.58, "lowest_empty": -3.37}}, "dipole_e_Å": 0.98}, {"state": "the leaving gas", "is": "a molecule of C₆H₁₂O", "lengths_Å": {"H183–O109": 0.96}, "bonded_neighbours_Å": {"O109": "H183 0.96, C135 1.37", "H183": "O109 0.96"}, "bader_charges_e": {"O109": -1.15, "H183": 0.57}, "homo_lumo_gap_eV": {"r²SCAN+rVV10": 5.02, "HSE06-D3(BJ)": 5.32}}], "vibrations_at_its_top": {"method": "r²SCAN+rVV10, harmonic, with imaginary wavenumbers written as negative", "moving_atoms": "C6H13O2Ti", "zero_point_energy_less_the_reactants_eV": 0.01, "wavenumbers_per_cm": [3811, 3123, 3108, 3100, 3090, 3078, 3075, 3058, 3024, 3017, 3004, 2982, 1853, 1696, 1502, 1494, 1485, 1485, 1482, 1459, 1404, 1386, 1372, 1341, 1318, 1302, 1291, 1277, 1226, 1140, 1095, 1083, 1076, 1042, 996, 923, 841, 838, 808, 780, 711, 675, 601, 580, 530, 509, 491, 406, 404, 376, 332, 308, 276, 259, 214, 175, 149, 131, 117, 108, 98, 78, 62, 57, 46, -773]}, "positions_Å": {"the saddle": "O24 6.68 8.05 15.62; O38 4.01 8.88 16.42; Ti67 5.01 7.43 16.17; O74 4.37 6.80 14.55; O109 3.90 6.07 17.31; H131 1.64 7.19 17.11; C132 0.29 6.98 19.86; C133 0.37 6.11 18.60; C134 1.62 6.36 17.82; C135 2.78 5.73 18.01; C136 3.05 4.63 19.00; C137 3.80 3.45 18.37; H138 1.14 6.77 20.51; H139 -0.63 6.80 20.41; H140 0.33 8.04 19.59; H141 -0.50 6.30 17.96; H142 0.30 5.06 18.89; H143 3.65 5.04 19.82; H144 2.11 4.29 19.43; H145 3.28 3.07 17.50; H146 3.90 2.63 19.09; H147 4.80 3.73 18.05; O182 5.90 6.92 17.92; H183 4.90 6.17 17.89; H184 6.78 6.52 17.81", "the surface after the step": "O24 6.75 8.03 15.70; O38 3.98 8.97 16.42; Ti67 5.02 7.54 16.11; O74 4.32 6.72 14.62; O182 4.94 6.56 17.63; H184 5.33 5.68 17.54"}}], "other_sorts_that_were_searched": [{"sort": "the group's removal with the co-reactant", "equation": "C₆H₁₁* + H₂O → C₆H₁₂O + H*", "outcome": "The potential ranked it behind those above, so DFT didn't follow it."}], "rates": {"about": "Rates are by transition-state theory, from each named method's energies on r²SCAN+rVV10's structures, with a value for each temperature. The spread is the range of the methods' logarithms. rev-vdW-DF2 and optB88-vdW are close kin, so their agreement shows little. Gases are ideal, with their translation, rigid rotation, symmetry number and spin. Calculated vibrations are r²SCAN+rVV10's harmonic ones, of the whole molecule and of the surface's light atoms that it engages. A small imaginary one counts as real, and any under 50 cm⁻¹ is raised to that. Every site is taken to cover 0.2 nm², to match the calculated one, to ignore its neighbours and to trap each molecule that strikes it while it's empty. Desorption follows from that by detailed balance. “At once” marks a constant over kT/h, about 10¹³ s⁻¹, where this theory fails and no spread is given. A reaction's rate is how fast an unreacted site is converted for good, if that were its only reaction. A layer's group that leaves as a molecule counts as lost only once it's in the gas. The rate includes the wait for a molecule, so it can't exceed the collisions, and methods that all reach that limit may still differ on the barrier. Tunnelling, other conformers and a weakly bound molecule's free gliding are left out, so the spread isn't the whole error. These are single steps on an ideal face, and not rates of growth.", "celsius": [150, 250, 350, 450], "gas_pressure_Pa": 10, "log10_collisions_with_a_site_per_second": [4.8, 4.7, 4.7, 4.7], "the_whole_molecule": {"vibrations": "calculated", "entropy_of_adsorption_J_per_mol_K_at_250_C_and_1_bar": -148, "desorption": {"log10_prefactor_per_second_at_250_C": 16.2, "arrhenius_activation_energy_eV_at_250_C": {"r²SCAN+rVV10": 0.78, "rev-vdW-DF2": 0.63, "optB88-vdW": 0.69, "HSE06-D3(BJ)": 0.67, "ωB97M-V": 0.73}, "log10_rate_constant_per_second": {"r²SCAN+rVV10": [7.0, 8.8, 9.9, 10.8], "rev-vdW-DF2": [8.7, 10.2, 11.1, 11.8], "optB88-vdW": [8.1, 9.6, 10.7, 11.4], "HSE06-D3(BJ)": [8.2, 9.8, 10.8, 11.5], "ωB97M-V": [7.5, 9.2, 10.3, 11.1], "spread": [1.7, 1.4, 1.2, 1.0]}}, "log10_share_of_sites_taken_if_it_did_not_react": {"r²SCAN+rVV10": [-2.2, -4.0, -5.2, -6.1], "rev-vdW-DF2": [-4.0, -5.5, -6.4, -7.2], "optB88-vdW": [-3.3, -4.9, -6.0, -6.8], "HSE06-D3(BJ)": [-3.4, -5.0, -6.1, -6.9], "ωB97M-V": [-2.7, -4.4, -5.6, -6.4], "spread": [1.8, 1.5, 1.2, 1.1]}}, "reactions": [{"equation": "C₆H₁₁O* + H₂O → C₆H₁₂O + OH*", "vibrations": "calculated", "over_its_transition_state_from_the_bound_molecule": {"log10_prefactor_per_second_at_250_C": 12.2, "arrhenius_activation_energy_eV_at_250_C": {"r²SCAN+rVV10": 0.81, "rev-vdW-DF2": 0.81, "optB88-vdW": 0.83, "HSE06-D3(BJ)": 0.89, "ωB97M-V": 0.89}, "log10_rate_constant_per_second": {"r²SCAN+rVV10": [2.5, 4.4, 5.6, 6.5], "rev-vdW-DF2": [2.5, 4.4, 5.6, 6.5], "optB88-vdW": [2.3, 4.2, 5.4, 6.4], "HSE06-D3(BJ)": [1.6, 3.6, 5.0, 6.0], "ωB97M-V": [1.6, 3.6, 5.0, 6.0], "spread": [0.9, 0.8, 0.6, 0.5]}}, "log10_reverse_rate_constant_per_second": {"r²SCAN+rVV10": [10.5, 10.8, 11.0, 11.2], "rev-vdW-DF2": [10.5, 10.8, 11.1, 11.2], "optB88-vdW": [10.2, 10.6, 10.8, 11.0], "HSE06-D3(BJ)": [10.0, 10.5, 10.7, 10.9], "ωB97M-V": [9.1, 9.7, 10.1, 10.4], "spread": [1.4, 1.1, 1.0, 0.8]}, "desorption_of_its_by_product": {"log10_prefactor_per_second_at_250_C": 17.8, "arrhenius_activation_energy_eV_at_250_C": {"r²SCAN+rVV10": 0.55, "optB88-vdW": 0.73, "HSE06-D3(BJ)": 0.53, "ωB97M-V": 0.6}, "log10_rate_constant_per_second": {"r²SCAN+rVV10": [11.3, 12.6, "at once", "at once"], "rev-vdW-DF2": [12.9, "at once", "at once", "at once"], "optB88-vdW": [9.2, 10.8, 11.9, 12.7], "HSE06-D3(BJ)": [11.5, 12.7, "at once", "at once"], "ωB97M-V": [10.6, 12.0, 12.9, "at once"], "spread": [3.7, null, null, null]}}, "log10_chance_that_a_colliding_molecule_reacts_before_it_leaves": {"r²SCAN+rVV10": [-4.5, -4.4, -4.3, -4.3], "rev-vdW-DF2": [-6.2, -5.8, -5.5, -5.3], "optB88-vdW": [-6.9, -5.7, -5.3, -5.1], "HSE06-D3(BJ)": [-6.6, -6.2, -5.8, -5.5], "ωB97M-V": [-5.9, -5.6, -5.3, -5.1], "spread": [2.4, 1.8, 1.5, 1.2]}, "log10_rate_per_site_per_second": {"r²SCAN+rVV10": [0.3, 0.3, 0.4, 0.4], "rev-vdW-DF2": [-1.4, -1.1, -0.8, -0.6], "optB88-vdW": [-2.1, -0.9, -0.6, -0.4], "HSE06-D3(BJ)": [-1.9, -1.4, -1.1, -0.9], "ωB97M-V": [-1.1, -0.8, -0.6, -0.4], "spread": [2.4, 1.7, 1.5, 1.3]}}]}, "notes_on_the_results": {"doubts": ["This is one patch of 1.5 nm² of one glass, whose sites differ from each other and from other patches'. It has a hollow about 5 Å deep. In r²SCAN+rVV10 its three water molecules gain 1.35, 1.05 and 0.44 eV in turn, so the last is too weakly bound to stay even in moist air, and the second would probably desorb in a hot, dry reactor.", "The layer is crowded, in that its weakest molecule gains 0.5 eV less than a lone one in r²SCAN+rVV10. Any one molecule's loss can relieve that, so a fast loss may only thin the layer."]}, "run_times": ["r²SCAN+rVV10 relaxation, with the learned potential PET-MAD choosing the steps, 6 runs (165 to 184 atoms): 95 to 166 s each on 16 vCPUs (AMD EPYC, Intel Xeon).", "r²SCAN+rVV10 single point, with a search for lower electronic states, 9 runs (165 to 184 atoms): 191 to 353 s each on 16 vCPUs (AMD EPYC, Intel Xeon).", "r²SCAN+rVV10 relaxation of a molecule in the DFT code, with the learned potential PET-MAD choosing the steps, 2 runs (3 to 19 atoms): 14 to 29 s each on 8 vCPUs (AMD EPYC).", "r²SCAN+rVV10 single point of a molecule in the DFT code, with a search for lower electronic states, 2 runs (3 to 19 atoms): 15 to 30 s each on 8 vCPUs (AMD EPYC).", "search for the step's paths with the learned potential PET-MAD and D3(BJ), 2 runs (184 atoms): 5,971 to 5,991 s each on 32 vCPUs (AMD EPYC).", "r²SCAN+rVV10 search for saddles and their ends in the DFT code, with the learned potential PET-MAD choosing the steps (184 atoms): 1,828 s on 16 vCPUs (AMD EPYC).", "anneals by molecular dynamics, and relaxations with a learned potential, and not DFT (165 atoms): 32 s on one shared H100.", "rev-vdW-DF2 single point of a molecule in the DFT code, with a search for lower electronic states, 2 runs (3 to 19 atoms): 9 to 23 s each on 8 vCPUs (AMD EPYC).", "optB88-vdW single point of a molecule in the DFT code, with a search for lower electronic states, 2 runs (3 to 19 atoms): 16 to 37 s each on 8 vCPUs (AMD EPYC).", "HSE06-D3(BJ) single point of a molecule in the DFT code, with a search for lower electronic states (3 atoms): 10 s on 8 vCPUs (AMD EPYC).", "ωB97M-V single point of a molecule in the DFT code, with a search for lower electronic states (3 atoms): 44 s on 8 vCPUs (AMD EPYC).", "HSE06-D3(BJ) single point of a molecule in the DFT code, with a search for lower electronic states (19 atoms): 9 s on one H200.", "ωB97M-V single point of a molecule in the DFT code, with a search for lower electronic states (19 atoms): 16 s on one H200.", "rev-vdW-DF2 single point, with a search for lower electronic states (181 atoms): 119 s on 16 vCPUs (Intel Xeon).", "optB88-vdW single point, with a search for lower electronic states (181 atoms): 61 s on 16 vCPUs (AMD EPYC).", "HSE06-D3(BJ) single point, with a search for lower electronic states (181 atoms): 19 s on one H200.", "ωB97M-V single point, with a search for lower electronic states (181 atoms): 55 s on one H200.", "rev-vdW-DF2 single points on 4 structures in the DFT code, with a search for lower electronic states (184 atoms): 236 s on 16 vCPUs (AMD EPYC).", "optB88-vdW single points on 4 structures in the DFT code, with a search for lower electronic states (184 atoms): 411 s on 16 vCPUs (Intel Xeon).", "HSE06-D3(BJ) single points on 4 structures in the DFT code, with a search for lower electronic states (184 atoms): 74 s on one H200.", "ωB97M-V single points on 4 structures in the DFT code, with a search for lower electronic states (184 atoms): 198 s on one H200.", "r²SCAN+rVV10 force constants by finite differences in the DFT code, 10 runs (165 to 184 atoms): 373 to 2,093 s each on 16 vCPUs (AMD EPYC, Intel Xeon).", "r²SCAN+rVV10 force constants by finite differences in the DFT code, 2 runs (3 to 19 atoms): 57 to 1,438 s each on 8 vCPUs (AMD EPYC, Intel Xeon)."]}